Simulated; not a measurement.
{"formula": "CaAg2SiSe4", "space_group": "I222", "property": "point defect", "of": {"defect": "Eu on Ca's site"}, "method": {"name": "HSE06 supercell at one k-point, with the atoms held where r²SCAN+rVV10 left them after a search in PBEsol, and corrected for its size", "program": "VASP 6.6.1, with our DFT code for the band gap and the permittivities, and pydefect 0.10.1 for the correction", "known_error": "Levels of a 4f shell weren't checked against measurement, but in r²SCAN Eu's lay 1.1 and 2.9 eV nearer the valence band, in two crystals, than an empirical model of spectra puts them."}, "notes": ["Charges from +1 to −1 were calculated, in a supercell of 48 atoms whose images lie 10.4 Å apart. There, at one mean-value k-point, away from Γ, VASP relaxed ten defect structures with PBEsol, and then, with r²SCAN+rVV10, the best at each charge that the defect held. A relaxation stops, often at its first step in the second functional, once it is predicted to gain under 4 meV more in the first or 8 meV in the second, and that gain is counted. One that runs out of steps may have up to 50 meV left. The size correction (after Kumagai and Oba) uses a static permittivity of 11.0 to 18.7 by axis.", "VASP then ran HSE06 on one of the defect's structures and on the perfect cell, with the atoms held. Those are the states that were stable in r²SCAN or might become so, with any other spin that lay lowest in PBEsol but that neither of the two could hold, and the hybrid hasn't tested any other charge. The valence-band top is the perfect cell's highest level, moved by r²SCAN's step from its k-point to the true top, and the gap of 0.8 eV is HSE06's by our DFT code.", "Where Eu has a partly filled d or f shell, its levels are less sure, since its structures and spins come from semilocal functionals, and a hybrid too can misplace such a shell. Spin–orbit coupling is left out, though it is strong in the f shell of Eu.", "Each charge's spin was set by Hund's rule. Only the nearest neighbours are listed, so longer bonds may be left out.", "The remaining notes are on the crystal's structure and ground state.", "r²SCAN+rVV10 puts Cu's and Ag's filled d levels too high, so such a compound's gap is typically 0.6 to 1.1 eV too narrow, and can close."], "values": {"host_band_gap_eV": 0.8, "stable_charges": [0], "transition_levels": []}, "structure": {"cell": {"a": 7.099, "b": 7.331, "c": 7.322}, "sites": [["Ag", "4g", 0, 0.2983, 0], ["Ca", "2b", 0.5, 0, 0], ["Si", "2c", 0, 0, 0.5], ["Se", "8k", 0.1851, 0.1773, 0.318]], "relaxed_in": "r²SCAN+rVV10", "starting_structure": "a calculated one, made by putting other elements into a structure from the Materials Project or the Crystallography Open Database and relaxing it with the learned potential PET-OMat"}, "ground_state": {"method": "r²SCAN+rVV10", "program": "our DFT code", "energy_above_hull_meV_per_atom": 42, "magnetic_order": "none"}, "notes_on_the_results": {"notes": ["The defect is neutral at every Fermi level, with no level found in the gap. No positive state was found to be stable in the gap. No negative state was found to be stable in the gap.", "Counting from the valence-band top, the study from r²SCAN+rVV10's energies, in the same gap, has no level in the gap.", "At a charge of 0, with seven unpaired electrons and 99% of the atoms' spin on one Eu, it has 8 Se at 3.07 to 3.46 Å and 2 Si at 3.70 Å, where Ca had 8 Se at 3.02 to 3.48 Å and 2 Si at 3.67 Å."]}, "run_times": {"this_property": ["Our DFT code, r²SCAN single point, 2 runs (8 atoms): 9 s (4×4×4 k-mesh) and 13 s (192 k-points) on 4 vCPUs (AMD EPYC).", "Our DFT code, r²SCAN single point with band energies, 2 runs (8 atoms, 108 k-points): 13 s (bands at 8 k-points) and 32 s (bands at 102 k-points) on 4 vCPUs (AMD EPYC).", "Our DFT code, HSE06 single point, 2 runs (8 atoms, 96 k-points): 8.1 to 8.9 min each on 16 vCPUs.", "Our DFT code, r²SCAN single point with band energies (8 atoms, 108 k-points, bands at 4 k-points): 13 s on 4 vCPUs (AMD EPYC).", "Our DFT code, r²SCAN DFPT Γ-point phonons, permittivity and Born charges with their ground state (8 atoms, 108 k-points, 500-point k-mesh for the density and further k-points of its own for the field's response): 3.3 min on 4 vCPUs (AMD EPYC 9R45).", "pydefect, finite-size charge corrections, 9 runs: 2 s each on 4 vCPUs, summing to 18 s.", "Its runs, timed or not, include those on the perfect crystal, and the semilocal search for the defect's structures."]}}